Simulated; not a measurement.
{"material": "amorphous Si₆₁Mg₃₉ oxynitride with 26% N", "family": "silicate glasses and oxynitrides", "design": {"base": "Si", "second": "Mg", "second_percent": 39, "third": null, "third_percent": 0, "fourth": null, "fourth_percent": 0, "nitrogen": 26}, "nominal_atomic_percent": {"Mg": 16.08, "N": 15.28, "O": 43.48, "Si": 25.16}, "method": "One cell of this glass, which learned potentials quenched from the melt and DFT then relaxed. One cell's values scatter about the glass's. Springs kept the hot anions from pairing. So fast a quench leaves more disorder than a real glass has, and the composition may really crystallise or unmix. VASP then calculated the cells in r²SCAN+rVV10 at one k-point, without spin. A cell counts as relaxed if no force is over 0.15 eV/Å. A learned potential proposes how the ions follow a strain or a field, and directions in which it slides are pinned. That can leave one cell's modulus a fifth too high. The moduli are Voigt's averages, an upper bound. Neighbours are counted within 1.32 times the cation's usual distance to its three nearest anions, and their means are over the cations. The mean bond length averages each kind of bond's median. The formation energy is from the elements' crystals and molecules, whose runs had their own cutoff and k-meshes, with no correction. The electrons' responses are plain r²SCAN's. The spectrum is of independent electrons on a finer mesh, with the empty bands raised by HSE06's shift. Tauc's line is fitted where α is 30,000 to 200,000 per cm, and no gap is given where it ends well below the cells' lowest transitions. The index is at 633 nm, from ε∞ in a finite field, with that spectrum's dispersion.", "check_against_measurements": {"summary": "Against measurements on dense films and bulk glasses of oxides and oxynitrides, this method's mean error, and its root-mean-square error in a change, were: density 1% low and 5% (45 cases); Young's modulus 18% low and 21% (29 cases); index 1% high and 3% (34 cases); dielectric constant κ 3% low and 37% (76 cases); Tauc gap 13% low and 23% (31 cases, and 1 with no value). Over amorphous materials of all sorts, they were 1% high and 2% for 50 bond lengths, and 1% high and 13% for 53 coordination numbers. No formation energy or thermal conductivity was compared.", "properties": {"density": {"bar": "met", "least_change_taken_as_resolved": "12%"}, "Young's modulus": {"bar": "missed, with an error in a change of 21% (23% among films), against a bar of 11% and 64% for predicting no change", "least_change_taken_as_resolved": "26%"}, "refractive index": {"bar": "missed, with an error in a change of 4.1% among films, against a bar of 3.5% and 19% for predicting no change", "least_change_taken_as_resolved": "7%"}, "dielectric constant κ": {"bar": "missed, with an error in a change of 37% (45% among films), against a bar of 15% and 90% for predicting no change", "least_change_taken_as_resolved": "45%"}, "Tauc gap": {"bar": "missed, with an error in a change of 23%, against a bar of 9% and 39% for predicting no change", "least_change_taken_as_resolved": "26%"}, "mean bond length": {"bar": "missed, with an error in a change of 2.7% among films, against a bar of 2% and 22% for predicting no change", "least_change_taken_as_resolved": "4%"}, "mean coordination number": {"bar": "missed, with an error in a change of 13% (15% among films), against a bar of 10% and 69% for predicting no change", "least_change_taken_as_resolved": "17%"}}}, "atoms_in_the_cell": {"Mg": 17, "N": 16, "O": 45, "Si": 26}, "density_g_per_cm3": 2.77, "youngs_modulus_gpa": 110.842, "mean_coordination": 4.326, "mean_bond_length_angstrom": 1.843, "formation_energy_ev_per_atom": -2.452, "static_dielectric_constant": 7.603, "refractive_index": 1.688, "tauc_gap_ev": 5.278, "bulk_modulus_gpa": 78.1, "shear_modulus_gpa": 43.864, "electronic_dielectric_constant": 2.798, "hse06_gap_between_levels_at_gamma_ev": 4.125, "failures": [], "structure_from_the_learned_potential": {"cubic_cell_side_angstrom": 10.797, "positions_angstrom": {"Mg": [[6.932, 2.189, 7.281], [1.254, 10.533, 8.443], [10.473, 3.76, 1.422], [6.601, 9.366, 8.06], [10.722, 10.046, 0.192], [2.963, 9.967, 3.212], [3.435, 9.564, 6.01], [0.034, 2.571, 9.071], [1.163, 4.796, 6.696], [6.296, 0.421, 0.047], [6.003, 5.007, 9.154], [5.31, 4.436, 3.832], [4.967, 2.596, 1.556], [7.558, 8.577, 0.89], [7.684, 5.549, 1.93], [8.672, 4.305, 7.575], [5.422, 6.353, 6.138]], "N": [[1.671, 6.119, 8.974], [8.364, 3.074, 5.701], [3.508, 2.2, 6.083], [0.447, 2.378, 5.785], [9.479, 9.644, 3.407], [8.794, 7.654, 5.34], [0.465, 6.705, 6.6], [4.139, 5.027, 10.195], [9.129, 0.393, 5.558], [4.395, 7.136, 1.61], [8.415, 7.56, 2.506], [9.112, 2.0, 7.843], [7.937, 1.441, 3.399], [0.237, 7.27, 3.791], [4.393, 6.583, 7.963], [10.315, 0.932, 1.686]], "O": [[1.963, 10.792, 6.554], [9.838, 6.282, 9.652], [3.451, 8.384, 4.148], [6.451, 5.945, 0.355], [5.305, 6.494, 4.118], [8.924, 1.94, 10.346], [7.331, 0.238, 8.929], [7.268, 4.267, 3.437], [1.543, 1.833, 8.161], [7.488, 5.772, 7.053], [3.631, 8.228, 9.963], [10.207, 0.067, 9.247], [0.329, 8.615, 1.424], [5.43, 3.255, 7.875], [4.326, 1.056, 0.361], [1.274, 2.608, 3.095], [4.903, 2.383, 3.619], [3.589, 9.59, 1.343], [8.613, 4.092, 0.98], [0.215, 8.44, 8.762], [2.445, 8.42, 7.627], [4.001, 0.035, 4.58], [6.558, 2.4, 0.42], [6.223, 1.072, 5.634], [2.97, 4.327, 7.654], [7.64, 3.947, 9.26], [7.786, 10.537, 1.294], [1.882, 10.633, 10.315], [9.794, 3.413, 3.514], [0.997, 4.74, 4.672], [9.048, 8.715, 10.505], [4.664, 9.466, 7.773], [2.287, 0.673, 1.968], [0.157, 9.154, 5.699], [2.777, 6.012, 3.446], [4.844, 4.483, 1.941], [8.448, 8.048, 8.102], [5.866, 9.123, 0.075], [0.881, 0.161, 3.987], [10.594, 4.373, 8.053], [6.47, 8.078, 6.549], [7.071, 9.695, 4.317], [0.432, 3.964, 10.423], [4.802, 4.525, 5.71], [0.561, 5.285, 2.077]], "Si": [[3.939, 8.153, 8.371], [8.174, 8.509, 3.957], [10.363, 10.299, 4.75], [0.868, 1.096, 2.617], [7.516, 0.442, 4.741], [7.865, 3.18, 10.682], [9.561, 7.851, 9.303], [3.317, 5.526, 8.855], [8.844, 0.893, 9.071], [10.546, 7.583, 5.395], [0.266, 5.205, 9.419], [8.223, 3.125, 4.001], [7.856, 7.304, 6.726], [4.454, 8.446, 0.546], [4.226, 3.573, 6.853], [4.015, 7.081, 3.349], [8.831, 0.404, 2.303], [1.938, 1.6, 6.617], [4.591, 1.47, 4.891], [3.022, 0.16, 0.571], [1.176, 5.887, 3.376], [4.878, 5.622, 0.797], [10.152, 8.12, 2.548], [0.422, 3.268, 4.309], [1.19, 7.401, 7.921], [9.543, 1.945, 6.236]]}}, "structure_relaxed_by_dft": {"cubic_cell_side_angstrom": 10.776, "positions_angstrom": {"Mg": [[6.921, 2.186, 7.291], [1.256, 10.505, 8.423], [10.453, 3.759, 1.429], [6.587, 9.365, 8.039], [10.715, 10.031, 0.189], [2.934, 9.937, 3.215], [3.43, 9.531, 5.988], [0.036, 2.559, 9.058], [1.153, 4.781, 6.681], [6.285, 0.42, 0.046], [5.991, 4.992, 9.143], [5.305, 4.42, 3.829], [4.959, 2.586, 1.555], [7.536, 8.567, 0.877], [7.656, 5.545, 1.925], [8.65, 4.291, 7.553], [5.401, 6.35, 6.119]], "N": [[1.664, 6.112, 8.965], [8.346, 3.072, 5.69], [3.507, 2.192, 6.072], [0.448, 2.371, 5.774], [9.46, 9.624, 3.393], [8.77, 7.636, 5.323], [0.451, 6.68, 6.591], [4.118, 4.998, 10.179], [9.1, 0.387, 5.549], [4.387, 7.118, 1.606], [8.4, 7.544, 2.489], [9.088, 2.001, 7.833], [7.919, 1.444, 3.395], [0.245, 7.257, 3.781], [4.385, 6.566, 7.953], [10.299, 0.931, 1.68]], "O": [[1.964, 10.762, 6.536], [9.819, 6.281, 9.635], [3.444, 8.358, 4.149], [6.431, 5.926, 0.346], [5.323, 6.484, 4.1], [8.912, 1.937, 10.335], [7.314, 0.24, 8.917], [7.257, 4.277, 3.437], [1.546, 1.823, 8.149], [7.469, 5.765, 7.05], [3.601, 8.215, 9.945], [10.203, 0.077, 9.23], [0.344, 8.59, 1.403], [5.42, 3.261, 7.867], [4.328, 1.053, 0.357], [1.287, 2.606, 3.092], [4.91, 2.376, 3.613], [3.586, 9.572, 1.356], [8.598, 4.092, 0.99], [0.217, 8.437, 8.737], [2.445, 8.395, 7.594], [3.991, 0.028, 4.563], [6.546, 2.397, 0.424], [6.205, 1.074, 5.626], [2.956, 4.326, 7.628], [7.63, 3.939, 9.243], [7.764, 10.515, 1.292], [1.879, 10.606, 10.293], [9.779, 3.404, 3.499], [0.993, 4.74, 4.657], [9.032, 8.719, 10.483], [4.655, 9.456, 7.768], [2.289, 0.668, 1.964], [0.156, 9.133, 5.694], [2.789, 5.984, 3.446], [4.831, 4.467, 1.944], [8.425, 8.045, 8.083], [5.847, 9.103, 0.061], [0.883, 0.156, 3.981], [10.571, 4.359, 8.042], [6.444, 8.069, 6.529], [7.046, 9.674, 4.294], [0.424, 3.95, 10.409], [4.797, 4.522, 5.698], [0.571, 5.287, 2.055]], "Si": [[3.93, 8.137, 8.356], [8.15, 8.487, 3.938], [10.337, 10.275, 4.745], [0.873, 1.096, 2.613], [7.496, 0.439, 4.73], [7.855, 3.177, 10.668], [9.542, 7.851, 9.282], [3.304, 5.51, 8.843], [8.83, 0.891, 9.056], [10.523, 7.564, 5.384], [0.264, 5.194, 9.406], [8.204, 3.121, 3.993], [7.834, 7.294, 6.707], [4.437, 8.426, 0.544], [4.214, 3.568, 6.84], [4.021, 7.062, 3.339], [8.811, 0.409, 2.297], [1.938, 1.594, 6.603], [4.588, 1.46, 4.883], [3.022, 0.157, 0.57], [1.185, 5.882, 3.362], [4.856, 5.6, 0.795], [10.14, 8.1, 2.531], [0.426, 3.263, 4.303], [1.184, 7.384, 7.902], [9.517, 1.94, 6.229]]}}, "run_times": ["melt and quench on the learned potential PET-MAD-S 1.6 (with VASP's single points, to correct its pressure), 6 runs (97 to 104 atoms): 6,625 to 10,714 s each on 4 vCPUs (AMD EPYC).", "r²SCAN+rVV10 relaxation in VASP, 6 runs (97 to 104 atoms): 228 to 1,828 s each on 16 vCPUs (AMD EPYC).", "r²SCAN response to a field in VASP, 4 runs (97 to 104 atoms): 619 to 1,552 s each on 16 vCPUs (AMD EPYC, Intel Xeon).", "r²SCAN+rVV10 force constants in VASP, 4 runs (97 to 104 atoms): 424 to 794 s each on 16 vCPUs (AMD EPYC).", "r²SCAN+rVV10 elastic constants in VASP, 6 runs (97 to 104 atoms): 650 to 1,126 s each on 16 vCPUs (AMD EPYC).", "HSE06 levels in VASP, 4 runs (97 to 104 atoms): 90 to 148 s each on 16 vCPUs (AMD EPYC).", "r²SCAN optical spectrum in VASP, 4 runs (97 to 104 atoms): 338 to 742 s each on 16 vCPUs (AMD EPYC, Intel Xeon)."]}